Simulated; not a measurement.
{"formula": "BaAg2PbCl6", "space_group": "R3", "property": "refractive index and optical absorption", "method": {"name": "r²SCAN with spin–orbit coupling, by independent particles, with the shift that would give HSE06's gap without the coupling, and without excitons, local fields or phonons", "program": "dft", "known_error": "In our tests it missed 15 measured gaps of compounds of Tl, Pb or Bi by 0.4 eV on average, mostly too low, and eight refractive indices were 4% too high."}, "notes": ["Each transition is smeared by 0.1 eV, which limits how well an onset is placed.", "In our tests on five halides of Tl or Pb, HSE06's gap with the coupling was 0.4 to 1.0 eV narrower than the measured one.", "The remaining notes are on the crystal's structure and ground state.", "r²SCAN+rVV10 puts Cu's and Ag's filled d levels too high, so such a compound's gap is typically 1 to 2 eV too narrow, and can close.", "With spin–orbit coupling a gap in r²SCAN+rVV10 is usually too narrow, so it needn't be nearer the real one than the gap without."], "values": {"refractive_index_at_long_wavelengths": 1.92, "electronic_permittivity": 3.67, "refractive_index_at_589_nm": 1.97, "refractive_index_at_589_nm_by_polarisation": {"across c": 1.99, "along c": 1.92}, "birefringence_at_long_wavelengths": 0.056, "birefringence_at_589_nm": 0.066, "abbe_number": 24, "onset_of_direct_absorption_at_1_per_μm_eV": 3.65, "onset_above_band_gap_eV": 0.22, "onset_of_direct_absorption_at_10_per_μm_eV": 4.54, "direct_absorption_at_589_nm_per_μm": 0, "efficiency_of_an_ideal_solar_cell_0.5_μm_thick_by_direct_absorption_percent": 0.6}, "structure": {"cell": {"a": 7.344, "c": 17.761}, "sites": [["Ag", "3a", 0, 0, 0], ["Ag", "3a", 0, 0, 0.4912], ["Ba", "3a", 0, 0, 0.2219], ["Pb", "3a", 0, 0, 0.7091], ["Cl", "9b", 0.0155, 0.6296, 0.7623], ["Cl", "9b", 0.0232, 0.4118, 0.2656]], "relaxed_in": "r²SCAN+rVV10", "starting_structure": "a calculated one from the Alexandria database"}, "ground_state": {"method": "r²SCAN+rVV10", "program": "dft", "energy_above_hull_meV_per_atom": 70, "magnetic_order": "none"}, "notes_on_the_results": {"notes": ["Every transition is moved up by 0.96 eV, which without the coupling would make the least direct gap 4.18 eV, as in HSE06. The coupling narrows r²SCAN's least direct gap by 0.56 eV, to 2.66 eV, which the shift makes 3.62 eV. It narrows r²SCAN's band gap by 0.55 eV, and the same change turns the 3.98 eV in HSE06 into 3.43 eV.", "Some polarisation reaches 1 per μm at 3.63 eV, and at 3.72 eV all of them do, a spread of 0.09 eV. By axis, it is first reached at 3.63 eV across c and 3.72 eV along c.", "Up to 11 eV, the mean ε₂, smoothed by 0.1 eV, has peaks of 3.8 at 6.3 eV, 3.9 at 8.0 eV and 4.3 at 9.9 eV.", "Without the coupling, by the same functional and shift, absorption would reach 1 per μm at 4.33 eV, which is 0.35 eV above its band gap of 3.98 eV; the spread between polarisations would be 0.35 eV; the index at 589 nm would be 1.94; the Abbe number would be 28.3; a film's efficiency would be 0.0%."]}, "run_times": {"this_property": ["r²SCAN single point, 2 runs (10 atoms): 19 s (50 k-points) and 29 s (5×5×5 k-mesh) on 4 vCPUs (Intel Xeon).", "r²SCAN single point with band energies, 2 runs (10 atoms, 50 k-points): 18 s (bands at 6 k-points) and 44 s (bands at 41 k-points) on 4 vCPUs (Intel Xeon).", "HSE06 single point with band energies (10 atoms, 3×3×3 k-mesh, bands at 2 k-points): 28 s on 16 vCPUs (Intel Xeon).", "r²SCAN+SOC single point with band energies (10 atoms, 50 k-points, with a search for the band edges over many further k-points): 35 s on 16 vCPUs (Intel Xeon).", "r²SCAN+SOC single point with independent-particle optics (10 atoms, 4×4×4 k-mesh, 12×12×12 k-mesh for the optics, 214 bands): 8.6 min on 16 vCPUs (Intel Xeon).", "r²SCAN single point with independent-particle optics (10 atoms, 4×4×4 k-mesh, 12×12×12 k-mesh for the optics, 107 bands): 1.7 min on 16 vCPUs (Intel Xeon).", "r²SCAN single point with independent-particle optics (10 atoms, 4×4×4 k-mesh, 107 bands, k·p interpolation between the k-points): 78 s on 4 vCPUs (Intel Xeon).", "Together these used 3.2 vCPU-hours."]}}